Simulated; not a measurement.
{"formula": "Dy5Ni2Sb", "space_group": "I4/mcm", "property": "phonon spectrum", "method": {"name": "harmonic phonons by finite displacements in r²SCAN", "program": "Our DFT code for the forces and phonopy 4.13 for the interpolation, with our own scripts for the force constants and sums", "known_error": "In our tests on crystals that r²SCAN makes metals without moments, the entropy at 298 K was typically 2% from the measured one and at worst 13% too low (13 crystals), the highest optical frequency at Γ, without any longitudinal shift, typically 4% and at worst 14% (14), and the zone's boundary wasn't tested."}, "notes": ["The force constants are from frozen waves at 4 distinct wavevectors, on a superlattice that is at least 15 Å across. The softest waves were calculated again with more k-points.", "The electrons are smeared by 0.15 eV, which weakens any anomaly that comes from the Fermi surface.", "The sums over the modes are given whether or not the crystal survives to each temperature, and leave out anharmonicity, thermal expansion and the electrons' part.", "The sums also lack the part of the 4f electrons that are held in the core.", "The k-points can move a metal's low modes far: in our tests a denser mesh raised one by half in one metal, and made a large imaginary one real in another.", "An instability that the Fermi surface causes between the calculated wavevectors could be missed, as could a weak one to a uniform strain.", "The Debye temperature is that of a Debye spectrum with the same mean frequency, and can lie far from the usual one, which rests on the sound waves.", "The dispersion's lines are in the reciprocal axes of the conventional cell, and run from Γ up to the wave that doubles the primitive cell. A point with * is interpolated, which is least sure for the lowest branches, and can make a real mode imaginary.", "Wavevectors q are in the reciprocal axes of the conventional cell.", "Our tests of these vibrations against measurement had no crystal with a partly filled 4f shell in the core.", "The values leave out spin–orbit coupling.", "The remaining notes are on the crystal's structure and ground state.", "Dy is calculated as trivalent, with its 4f electrons held in the core, so their moment and levels are left out. Its PAW file is pslibrary's, regenerated with an added f projector that was set by agreement with VASP.", "The ground state's values with spin–orbit coupling are our DFT code's without it, plus the changes that VASP finds in r²SCAN, since our DFT code can't add it with our PAW files that hold 4f electrons in the core."], "structure": {"cell": {"a": 7.632, "c": 13.153}, "sites": [["Dy", "4c", 0, 0, 0], ["Dy", "16l", 0.1564, 0.6564, 0.1361], ["Ni", "8h", 0.3695, 0.8695, 0], ["Sb", "4a", 0, 0, 0.25]], "relaxed_in": "r²SCAN", "starting_structure": "a calculated one from the Materials Project"}, "values": {"has_imaginary_modes": false, "highest_frequency_cm-1": 157, "optical_frequencies_at_gamma_cm-1": [21, 21, 54, 61, 61, 62, 62, 67, 68, 68, 81, 82, 86, 88, 89, 90, 90, 92, 96, 96, 96, 103, 107, 107, 109, 110, 116, 116, 122, 122, 122, 124, 125, 127, 128, 131, 131, 134, 136, 136, 141, 141, 148, 151, 152], "frequencies_at_zone_boundary_cm-1": {"q = (0, 0, 1)": [17, 17, 43, 43, 47, 47, 55, 57, 68, 68, 72, 72, 76, 81, 81, 86, 86, 90, 90, 90, 92, 94, 94, 104, 104, 106, 108, 108, 108, 110, 117, 118, 118, 121, 127, 127, 129, 129, 132, 134, 134, 134, 134, 140, 140, 149, 150, 157], "q = (1/2, 1/2, 0)": [22, 38, 38, 45, 45, 49, 50, 51, 54, 56, 60, 73, 73, 74, 75, 87, 89, 93, 94, 95, 96, 96, 99, 99, 100, 100, 110, 111, 111, 113, 115, 117, 118, 118, 119, 122, 124, 128, 130, 133, 135, 140, 140, 140, 141, 146, 147, 150], "q = (1/2, 0, 1/2)": [26, 26, 36, 36, 45, 45, 56, 56, 65, 65, 71, 71, 77, 77, 80, 80, 88, 88, 89, 89, 93, 93, 98, 98, 101, 101, 110, 110, 116, 116, 118, 118, 123, 123, 124, 124, 127, 127, 129, 129, 133, 133, 136, 136, 147, 147, 148, 148]}, "dispersion_cm-1": {"(ζ, 0, 0)": {"ζ = 0": [0, 0, 0, 21, 21, 54, 61, 61, 62, 62, 67, 68, 68, 81, 82, 86, 88, 89, 90, 90, 92, 96, 96, 96, 103, 107, 107, 109, 110, 116, 116, 121, 122, 122, 124, 125, 127, 128, 131, 131, 134, 136, 136, 141, 141, 148, 151, 152], "ζ = 1/2*": [21, 32, 36, 40, 42, 49, 51, 54, 63, 66, 68, 72, 72, 76, 81, 86, 86, 87, 92, 93, 94, 94, 95, 98, 100, 106, 107, 111, 112, 116, 116, 120, 123, 123, 124, 124, 127, 129, 129, 129, 132, 135, 135, 136, 147, 147, 148, 148], "ζ = 1": [17, 17, 43, 43, 47, 47, 55, 57, 68, 68, 72, 72, 76, 81, 81, 86, 86, 90, 90, 90, 92, 94, 94, 104, 104, 106, 108, 108, 108, 110, 117, 118, 118, 121, 127, 127, 129, 129, 132, 134, 134, 134, 134, 140, 140, 149, 150, 157]}, "(ζ, ζ, 0)": {"ζ = 0": [0, 0, 0, 21, 21, 54, 61, 61, 62, 62, 67, 68, 68, 81, 82, 86, 88, 89, 90, 90, 92, 96, 96, 96, 103, 107, 107, 109, 110, 116, 116, 121, 122, 122, 124, 125, 127, 128, 131, 131, 134, 136, 136, 141, 141, 148, 151, 152], "ζ = 1/4*": [18, 29, 31, 34, 48, 48, 49, 54, 57, 60, 65, 73, 75, 76, 80, 81, 88, 89, 92, 94, 94, 95, 96, 98, 102, 103, 108, 111, 113, 116, 116, 119, 120, 121, 125, 127, 127, 128, 129, 132, 133, 134, 138, 141, 141, 148, 148, 150], "ζ = 1/2": [22, 38, 38, 45, 45, 49, 50, 51, 54, 56, 60, 73, 73, 74, 75, 87, 89, 93, 94, 95, 96, 96, 99, 99, 100, 100, 110, 111, 111, 113, 115, 117, 118, 118, 119, 122, 124, 128, 130, 133, 135, 140, 140, 140, 141, 146, 147, 150]}, "(0, 0, ζ)": {"ζ = 0": [0, 0, 0, 21, 21, 54, 61, 61, 62, 62, 67, 68, 68, 81, 82, 86, 88, 89, 90, 90, 92, 96, 96, 96, 103, 107, 107, 109, 110, 116, 116, 121, 122, 122, 124, 125, 127, 128, 131, 131, 134, 136, 136, 141, 141, 148, 151, 152], "ζ = 1/2*": [19, 19, 23, 23, 36, 55, 57, 57, 66, 66, 73, 73, 73, 81, 81, 84, 85, 86, 86, 88, 93, 99, 101, 102, 102, 107, 107, 107, 108, 115, 115, 117, 121, 122, 125, 125, 130, 131, 132, 132, 133, 134, 134, 140, 140, 148, 151, 155], "ζ = 1": [17, 17, 43, 43, 47, 47, 55, 57, 68, 68, 72, 72, 76, 81, 81, 86, 86, 90, 90, 90, 92, 94, 94, 104, 104, 106, 108, 108, 108, 110, 117, 118, 118, 121, 127, 127, 129, 129, 132, 134, 134, 134, 134, 140, 140, 149, 150, 157]}}, "density_of_states": {"bin_width_cm-1": 10, "percent_of_modes": [0, 1, 4, 4, 4, 6, 6, 6, 8, 11, 8, 10, 14, 10, 8, 1]}, "mean_frequency_cm-1": 97, "mean_frequency_by_element_cm-1": {"Dy": 84, "Ni": 124, "Sb": 109}, "debye_temperature_of_the_mean_frequency_K": 186, "widest_gap_cm-1": 0, "zero_point_energy_meV_per_atom": 18.1, "vibrational_free_energy_meV_per_atom": {"50 K": 17, "100 K": 9, "200 K": -22, "298 K": -64, "600 K": -239, "1000 K": -531}, "vibrational_entropy_J_per_K_mol_atoms": {"50 K": 8.6, "100 K": 20.9, "200 K": 36.6, "298 K": 46.3, "600 K": 63.5, "1000 K": 76.2}, "isochoric_heat_capacity_J_per_K_mol_atoms": {"50 K": 13.7, "100 K": 21.0, "200 K": 23.8, "298 K": 24.4, "600 K": 24.8, "1000 K": 24.9}, "isochoric_specific_heat_at_298_K_J_per_g_K": 0.186, "mean_on_site_force_constant_N_per_m": {"Dy": 77, "Ni": 56, "Sb": 90}, "rms_displacement_along_one_axis_at_298_K_Å": {"Dy": 0.118, "Ni": 0.116, "Sb": 0.096}, "rms_displacement_along_one_axis_at_0_K_Å": {"Dy": 0.039, "Ni": 0.051, "Sb": 0.038}, "rms_displacement_by_axis_at_298_K_Å": {"Dy": {"c": 0.104, "perpendicular to c": 0.124}, "Ni": {"c": 0.107, "perpendicular to c": 0.12}, "Sb": {"c": 0.088, "perpendicular to c": 0.1}}}, "ground_state": {"method": "r²SCAN", "program": "our DFT code", "energy_above_hull_meV_per_atom": 11, "magnetic_order_without_4f_moments": "none"}, "notes_on_the_results": {"notes": ["The zone's boundary is listed only where a wave doubles the cell. The softest mode there has 95% of its kinetic energy on Dy, and moves the atoms mostly perpendicular to c. Dy moves furthest.", "The spectrum has no gap wider than 6 cm⁻¹."]}, "run_times": {"this_property": ["Our DFT code, r²SCAN single point (16 atoms, 256 k-points): 33 s on 4 vCPUs (AMD EPYC).", "Our DFT code, r²SCAN single point, 40 runs: from 46 s (16 atoms, 600 k-points) to 14 min (32 atoms, 300 k-points) on 16 vCPUs, summing to 3.8 h.", "phonopy, phonon spectrum and thermal properties from given force constants (16 atoms): 1 s on 4 vCPUs (AMD EPYC).", "phonopy, phonon density of states from given force constants (16 atoms): 1 s on 4 vCPUs (AMD EPYC).", "phonopy, phonon dispersion from given force constants (16 atoms): 1 s on 4 vCPUs (AMD EPYC).", "Together these used 61 vCPU-hours."]}}